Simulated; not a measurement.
{"material": "AlN with B on 16.7% of the cation sites, as a (0001) film at -2% biaxial strain", "series": ["AlN with 8 X on cation sites, in a cell of 48 formula units, as a film at -2% strain: the element X changes", "AlN with n B on cation sites, in a cell of 48 formula units, as a film at -2% strain: the number n changes", "AlN with 8 B on cation sites, in a cell of 48 formula units, as a film: the strain changes", "Wurtzites with 8 B on cation sites, in a cell of 48 formula units, as a film at -2% strain: the host changes"], "method": "Plane-wave PAW DFT in our DFT code, with static nuclei, in a neutral periodic cell of 48 formula units, Al40B8N48. Structures were searched with the learned potential PET-MAD, which also proposed the steps, and relaxed on r²SCAN+rVV10's forces at the k-point (¼, ¼, ¼). Values in r²SCAN, PBEsol and LDA are each relaxed again in that functional, on its own lattice, and HSE06's are single points on the r²SCAN+rVV10 structures. Energies, gaps and charges are taken on four k-points that include Γ, after a search for lower electronic states, which also tries spin in the main method, and in the others if the gap is narrow. A gap is between the last filled and the first empty level there, a defect's included. The smooth cutoff is centred at 570 eV, or 510 eV in HSE06. The film is a bulk cell with no surfaces, whose plane is held at this strain from the same composition's stress-free wurtzite phase (positive is tensile). Its height is free. The cations are in one fixed quasi-random arrangement. Coordinations are Hoppe's effective ones, with their weighted bond lengths. The dopants' and vacancies' sites aren't searched again in the reversed state, so it can differ in energy. Uniform reversal is a climbing elastic band on which the columns of atoms along c are held in step. The atoms are otherwise free. A barrier is its top over the starting state. That top wasn't tested for a second unstable direction, so a lower way may lie beside it. The polarisation is half the charge that a reversal moves along c, by Berry phases. Those phases, and the images' and the reversed state's energies, are at (¼, ¼, ¼). The steepest slope is the field along c at which the band's own path would run downhill throughout. Nothing is relaxed in a field, so it only estimates the intrinsic coercive field. Real films switch by nuclei and moving walls, at lower fields. The free path holds no atoms, and its barrier depends on the cell's size. It was searched with PET-MAD, on which its way between the saddles rests. The other methods have only the saddle that is highest in the main one.", "known_errors": ["The checks against measurements give mean differences, for r²SCAN+rVV10 unless another method is named. Our marks were set beforehand. A value's is in brackets, and changes between compositions or stresses have to be within 50% of their size, with 80% going the right way.", "The polarisation, against the remanent one of AlScN, AlBN, AlYN, AlGdN, GaScN and ZnMgO films: 7% off on 15 values (mark 10%); the changes are 37% off; 6 of 6 go the right way. This met our marks.", "The steepest slope of a uniform reversal's energy against its polarisation, in stress-free cells, against alloy films' coercive fields: 4.0 times as large on 9 values (mark 50%). This missed our marks. In clamped AlScN it's 6 times. Films switch by nuclei and moving walls.", "That slope's relative changes, against those of coercive fields: the changes are 39% off; 12 of 14 go the right way. This met our marks.", "Barriers have no measured values. Other dopants weren't checked, nor the effects of vacancies.", "VASP's r²SCAN+rVV10 differs by 1% on 6 barriers (of 228 meV per formula unit on average).", "In undoped crystals, on 24 barriers (of 409 meV per formula unit on average), the differences from the RPA are 3% for r²SCAN+rVV10, 4% for r²SCAN, 8% for PBEsol, 4% for LDA and 2% for HSE06.", "The free path is searched twice, the second time harder, and the lower sound one is kept. ", "Our DFT code warns that the Berry phases' mesh is coarse, but 2×2×4 k-points changed 7 polarisations by 0.2% at most.", "Another quasi-random arrangement of the dopants changed 12 uniform barriers by 4% on average, and 19 meV per formula unit at most."], "starting_state": {"r²SCAN+rVV10": {"a_A": 2.958, "c_A": 4.902, "c_over_a": 1.657, "mean_u": 0.3771, "least_and_most_buckling_of_a_column_A": [0.5, 0.78], "volume_per_cation_site_A3": 18.57, "by_element": {"Al": {"coordination": 4.0, "bond_A": 1.858, "bader_charge_e": 2.5}, "B": {"coordination": 3.8, "bond_A": 1.626, "bader_charge_e": 2.21}, "N": {"coordination": 3.6, "bond_A": 1.794, "bader_charge_e": -2.45}}, "mean_stress_in_the_plane_GPa": -11.2}, "gap_eV": {"r²SCAN+rVV10": 5.23, "HSE06": 5.98}}, "uniform_reversal": {"by the layered hexagonal structure": {"motion": "Each buckled layer flattens, and buckles the other way.", "barrier_meV_per_formula_unit": {"r²SCAN+rVV10": 441.9, "r²SCAN": 431.1, "PBEsol": 433.9, "LDA": 454.7, "HSE06": 435.6}, "polarisation_uC_per_cm2": {"r²SCAN+rVV10": 152.3, "r²SCAN": 151.0, "PBEsol": 152.0, "LDA": 154.6}, "steepest_slope_as_a_field_there_and_back_MV_per_cm": {"r²SCAN+rVV10": [44.5, 44.1], "r²SCAN": [44.0, 44.0], "PBEsol": [43.8, 43.6], "LDA": [46.2, 46.1]}, "reversed_state's_energy_meV_per_formula_unit": {"r²SCAN+rVV10": 1.3, "r²SCAN": 1.7, "PBEsol": 1.0, "LDA": 1.0}, "r²SCAN+rVV10": {"anions'_mean_travel_against_the_cations_A": 1.206, "effective_charge_of_an_anion_over_that_travel_e": -2.93, "images": {"charge_switched_uC_per_cm2": [0.0, 5.5, 20.8, 45.5, 77.3, 116.3, 162.6, 200.6, 234.8, 264.3, 286.1, 299.8, 304.6], "energy_meV_per_formula_unit": [0.0, 17.5, 90.1, 214.1, 343.0, 425.7, 442.5, 413.8, 318.7, 191.1, 80.8, 16.8, 1.3], "largest_force_left_eV_per_A": 0.03}}, "top": {"r²SCAN+rVV10": {"a_A": 2.958, "c_A": 5.044, "c_over_a": 1.705, "mean_u": 0.5091, "least_and_most_buckling_of_a_column_A": [-0.08, -0.04], "volume_per_cation_site_A3": 19.11, "by_element": {"Al": {"coordination": 3.4, "bond_A": 1.802, "bader_charge_e": 2.51}, "B": {"coordination": 2.9, "bond_A": 1.468, "bader_charge_e": 2.3}, "N": {"coordination": 2.8, "bond_A": 1.688, "bader_charge_e": -2.47}}, "mean_stress_in_the_plane_GPa": -26.5}, "gap_eV": {"r²SCAN+rVV10": 3.79, "HSE06": 4.5}}}}, "lowest_free_path_found": {"search": "PET-MAD relaxed 10 paths, towards 1 reversed state. The one that was kept, by its r²SCAN+rVV10 top, began as the route by the layered hexagonal structure, taken by single columns. It has 24 high summits in PET-MAD, of which r²SCAN+rVV10 refined 1.", "barrier_meV_per_formula_unit": {"r²SCAN+rVV10": 86.5, "r²SCAN": 82.7, "PBEsol": 84.6, "LDA": 88.7, "HSE06": 82.4}, "r²SCAN+rVV10": {"barrier_eV_per_cell": 4.15, "barrier_over_the_lowest_uniform_one": 0.2, "columns_at_the_top": {"under a fifth of the way": 10, "on their way": 1, "over four fifths of the way": 13}}, "top": {"r²SCAN+rVV10": {"a_A": 2.958, "c_A": 4.996, "c_over_a": 1.689, "mean_u": 0.5185, "least_and_most_buckling_of_a_column_A": [-0.88, 0.75], "volume_per_cation_site_A3": 18.93, "by_element": {"Al": {"coordination": 3.9, "bond_A": 1.852, "bader_charge_e": 2.5}, "B": {"coordination": 3.9, "bond_A": 1.624, "bader_charge_e": 2.23}, "N": {"coordination": 3.6, "bond_A": 1.787, "bader_charge_e": -2.46}}, "mean_stress_in_the_plane_GPa": -11.9}, "gap_eV": {"r²SCAN+rVV10": 4.87, "HSE06": 5.62}}}, "changes": {"from": "AlN with B on 16.7% of the cation sites, as a (0001) film at 0% biaxial strain", "the barrier to uniform reversal by the layered hexagonal structure, in meV per formula unit": {"r²SCAN+rVV10": 77.5, "r²SCAN": 72.1, "PBEsol": 82.2, "LDA": 88.1, "HSE06": 74.7, "methods_agree_on_the_sign": "yes"}, "the barrier on the lowest free path found, in meV per formula unit": {"r²SCAN+rVV10": 4.9, "r²SCAN": 4.8, "PBEsol": 5.1, "LDA": 5.4, "HSE06": 4.5, "methods_agree_on_the_sign": "yes"}, "the polarisation that reverses by the layered hexagonal structure, in μC/cm²": {"r²SCAN+rVV10": 9.0, "r²SCAN": 8.0, "PBEsol": 9.8, "LDA": 10.1, "methods_agree_on_the_sign": "yes"}}, "r²SCAN+rVV10_structure_at_the_top_by_the_layered_hexagonal_structure": {"cell_A": [[8.874, 0.0, 0.0], [0.0, 10.246, 0.0], [0.0, 0.0, 10.088]], "fractional_positions": {"Al": "0.9848 0.9983 0.9954; 0.1605 0.2551 0.9768; 0.9844 0.1827 0.2069; 0.1622 0.4256 0.1865; 0.0158 0.0008 0.4361; 0.1782 0.2453 0.4666; 0.0104 0.1591 0.7222; 0.1821 0.4293 0.7510; 0.9838 0.5031 0.9689; 0.1702 0.7420 0.0145; 0.9821 0.6628 0.2208; 0.1729 0.9170 0.1926; 0.0112 0.4963 0.4614; 0.1853 0.7432 0.4178; 0.0215 0.6720 0.7063; 0.1777 0.9061 0.7446; 0.3462 0.9940 0.9734; 0.5193 0.2466 0.0148; 0.3306 0.1609 0.1800; 0.5064 0.4340 0.2150; 0.4750 0.2516 0.4279; 0.3413 0.1788 0.7713; 0.3466 0.5089 0.9815; 0.5096 0.7547 0.9295; 0.5067 0.8961 0.2248; 0.4784 0.7392 0.5057; 0.4908 0.9212 0.7077; 0.8212 0.2346 0.9233; 0.6716 0.1760 0.2590; 0.6493 0.0006 0.4674; 0.8382 0.2566 0.4991; 0.6424 0.1786 0.6731; 0.8356 0.4169 0.7122; 0.6603 0.4920 0.9278; 0.8305 0.7587 0.9455; 0.8204 0.9100 0.2562; 0.6481 0.4952 0.5019; 0.8313 0.7410 0.4795; 0.6672 0.6651 0.7106; 0.8368 0.9248 0.6713", "B": "0.3283 0.9922 0.4680; 0.4926 0.4262 0.7269; 0.3528 0.6592 0.2010; 0.3317 0.4968 0.4569; 0.3435 0.6618 0.7366; 0.6680 0.9973 0.9659; 0.8247 0.4285 0.2161; 0.6645 0.6553 0.2177", "N": "0.9937 0.9991 0.2258; 0.1668 0.2531 0.2033; 0.0005 0.1725 0.4514; 0.1936 0.4186 0.4685; 0.0114 0.9910 0.7142; 0.1669 0.2578 0.7487; 0.9906 0.1683 0.9864; 0.1657 0.4288 0.9779; 0.9749 0.4872 0.2131; 0.1932 0.7380 0.2161; 0.0032 0.6680 0.4299; 0.1909 0.9173 0.4548; 0.0083 0.5059 0.7255; 0.2035 0.7342 0.7239; 0.9890 0.6725 0.0060; 0.1595 0.9145 0.9908; 0.3492 0.9910 0.1807; 0.4942 0.2528 0.2271; 0.3334 0.1348 0.4779; 0.4750 0.4270 0.4370; 0.3358 0.0062 0.7711; 0.4903 0.2851 0.7235; 0.3391 0.1736 0.9820; 0.5124 0.4171 0.0135; 0.3293 0.5217 0.1978; 0.5076 0.7172 0.2214; 0.3274 0.6346 0.4714; 0.4669 0.9140 0.4768; 0.3613 0.5145 0.7565; 0.4800 0.7442 0.7214; 0.3450 0.6795 0.9784; 0.5318 0.9222 0.9634; 0.6561 0.0038 0.2710; 0.8195 0.2860 0.2216; 0.6573 0.1832 0.4705; 0.8358 0.4279 0.5152; 0.6586 0.0043 0.6723; 0.8312 0.2373 0.7093; 0.6643 0.1386 0.9702; 0.8296 0.4061 0.9233; 0.6898 0.5133 0.2239; 0.7951 0.7410 0.2268; 0.6585 0.6682 0.5191; 0.8382 0.9166 0.4669; 0.6405 0.4862 0.7130; 0.8468 0.7534 0.7066; 0.6734 0.6610 0.9200; 0.8086 0.9277 0.9690"}}, "run_times": ["one route's r²SCAN+rVV10 relaxations and elastic bands in our DFT code, with starts and steps from PET-MAD (96 atoms): 1,132 s on 8 vCPUs (AMD EPYC).", "a search for paths with PET-MAD, and its r²SCAN+rVV10 saddles in our DFT code, 2 runs (96 atoms): 3,257 to 5,753 s each on 16 vCPUs (AMD EPYC).", "r²SCAN+rVV10 single points in our DFT code, with a search for lower electronic states and Bader charges (96 atoms): 161 s on 16 vCPUs (AMD EPYC).", "the phases, bands and saddle relaxed again in r²SCAN, in our DFT code, with steps from PET-MAD (96 atoms): 608 s on 8 vCPUs (AMD EPYC).", "r²SCAN single points in our DFT code, with a search for lower electronic states (96 atoms): 35 s on 16 vCPUs (AMD EPYC).", "the phases, bands and saddle relaxed again in PBEsol, in our DFT code, with steps from PET-MAD (96 atoms): 454 s on 8 vCPUs (AMD EPYC).", "PBEsol single points in our DFT code, with a search for lower electronic states (96 atoms): 25 s on 16 vCPUs (AMD EPYC).", "the phases, bands and saddle relaxed again in LDA, in our DFT code, with steps from PET-MAD (96 atoms): 501 s on 8 vCPUs (AMD EPYC).", "LDA single points in our DFT code, with a search for lower electronic states (96 atoms): 30 s on 16 vCPUs (AMD EPYC).", "HSE06 single points in our DFT code, with a search for lower electronic states (96 atoms): 23 s on one H200.", "r²SCAN+rVV10 single points in our DFT code, with a search for lower electronic states and Berry phases (96 atoms): 80 s on 16 vCPUs (AMD EPYC).", "r²SCAN single points in our DFT code, with a search for lower electronic states and Berry phases (96 atoms): 78 s on 16 vCPUs (AMD EPYC).", "PBEsol single points in our DFT code, with a search for lower electronic states and Berry phases (96 atoms): 56 s on 16 vCPUs (AMD EPYC).", "LDA single points in our DFT code, with a search for lower electronic states and Berry phases (96 atoms): 28 s on 16 vCPUs (AMD EPYC)."]}